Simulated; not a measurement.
{"formula": "Zr5CoSn3", "space_group": "P6_3/mcm", "property": "plasma frequency and Fermi velocity", "method": {"name": "r²SCAN", "program": "The DFT code and BoltzTraP2 26.3.1", "known_error": "In our tests on 28 metals, its plasma frequencies missed the measured ones by 13% in the median and were mostly too high, most of all in the magnets Fe and FeSn, at 1.7 and 2.6 times the measured."}, "notes": ["BoltzTraP2 interpolated the bands from 768 irreducible k-points. The sums over the Fermi surface are at 300 K, without spin–orbit coupling. The plasma frequency is Drude's, unscreened. All electrons are taken to have one mean free path λ, which isn't calculated. Correlations that make electrons heavier are left out.", "These are the figures of the magnetic order that is given, and can change much with that order.", "The remaining notes are on the crystal's structure and ground state.", "r²SCAN puts the magnetic metals Cr, Fe and Co too low in energy beside many of their compounds, so one that has been made can seem unstable, most of all where that element is among its competing phases.", "r²SCAN can give a metal moments that are too large, or that the real one lacks, and can choose the wrong order."], "structure": {"cell": {"a": 8.66, "c": 5.847}, "sites": [["Zr", "4d", "1/3", "2/3", 0], ["Zr", "6g", 0.2526, 0, 0.25], ["Co", "2b", 0, 0, 0], ["Sn", "6g", 0.6075, 0, 0.25]], "relaxed_in": "r²SCAN", "starting_structure": "a guess, made by putting other elements into a known structure and scaling its cell"}, "values": {"plasma_frequency_eV": 2.71, "rms_fermi_velocity_1e5_m_per_s": 2.83, "resistivity_times_mean_free_path_1e-16_ohm_m2": 20.9, "lowest_plasma_frequency_eV": 1.93, "highest_plasma_frequency_eV": 3.81, "resistivity_times_mean_free_path_along_best_axis_1e-16_ohm_m2": 11.1, "resistivity_times_mean_free_path_along_worst_axis_1e-16_ohm_m2": 37.2, "spin_polarisation_of_current_percent": -3}, "ground_state": {"method": "r²SCAN", "program": "dft", "energy_above_hull_meV_per_atom": 1, "magnetic_order": "ferromagnetic"}, "notes_on_the_results": {"notes": ["The plasma frequency is 1.93 eV in the ab plane and 3.81 along c, with a root mean square of 2.71.", "The resistivity times λ is 37.2 × 10⁻¹⁶ Ω m² in the ab plane and 11.1 along c, with a harmonic mean of 20.9.", "The mean plasma frequency is 1.89 eV for the majority spin and 1.94 eV for the minority spin, which add in squares. In these sums the two spins have 0.34 and 0.40 states per eV and atom, with root-mean-square velocities of 2.92 and 2.75 × 10⁵ m/s. With one relaxation time, the current's spin polarisation is 3%, in favour of the minority spin."]}, "run_times": {"this_property": ["r²SCAN single point with band energies, 10 runs (18 atoms, 432 k-points, spin-polarised): from 51 s (bands at 35 k-points) to 3.1 min (bands at 320 k-points) on 16 vCPUs (Intel Xeon), summing to 19 min.", "BoltzTraP2, band interpolation and Boltzmann transport, 5 runs (18 atoms): from 4 s (21 bands, 35 irreducible k-points) to 12 s (23 bands, 768 irreducible k-points) on 4 vCPUs (AMD EPYC), summing to 34 s.", "Together these used 5.2 vCPU-hours."]}}